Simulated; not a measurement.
{"formula": "Mg4P6N12S", "space_group": "I-43m", "property": "point defect", "of": {"defect": "interstitial H"}, "method": {"name": "DD-RSH-CAM supercell at one k-point, with the atoms held where r²SCAN left them after a search in PBEsol, and corrected for its size", "program": "VASP 6.6.1, with our DFT code for the band gap and the permittivities, and pydefect 0.10.1 for the correction", "known_error": "Hydrogen's levels were 0.13 eV from measured ones on average in eight semiconductors, though in wide gaps it came out deep where a shallow state is also seen."}, "notes": ["Charges from +1 to −1 were calculated, in a supercell of 92 atoms whose images lie 11.7 Å apart. There, at one mean-value k-point, away from Γ, VASP relaxed eleven defect structures with PBEsol, and then, with r²SCAN, the best at each charge that the defect held. A relaxation stops, often at its first step in the second functional, once it is predicted to gain under 4 meV more in the first or 8 meV in the second, and that gain is counted. One that runs out of steps may have up to 50 meV left. The size correction (after Kumagai and Oba) uses a static permittivity of 7.4.", "Only its likeliest places were calculated, so a lower one may have been missed. Only the nearest neighbours are listed, so longer bonds may be left out.", "The remaining notes are on the crystal's structure and ground state.", "The gap in r²SCAN is typically 20 to 30% too narrow, by our tests."], "structure": {"cell": {"a": 8.285}, "sites": [["Mg", "8c", 0.1713, 0.1713, 0.1713], ["P", "12d", 0.25, 0.5, 0], ["N", "24g", 0.1428, 0.1428, 0.4173], ["S", "2a", 0, 0, 0]], "relaxed_in": "r²SCAN", "starting_structure": "a measured one from the Crystallography Open Database"}, "values": {"host_band_gap_eV": 7.56, "stable_charges": [1, -1], "transition_levels": [{"charges": "+1/-1", "above_valence_band_eV": 4.9, "below_conduction_band_eV": 2.66}]}, "ground_state": {"method": "r²SCAN", "program": "our DFT code", "energy_above_hull_meV_per_atom": 0, "magnetic_order": "none"}, "notes_on_the_results": {"notes": ["VASP then ran DD-RSH-CAM on three of the defect's structures and on the perfect cell, with the atoms held. Those are the states that were stable in r²SCAN or might become so, and the hybrid hasn't tested any other charge. The valence-band top is the perfect cell's highest level, moved by r²SCAN's step from its k-point to the true top, and the gap of 7.6 eV is DD-RSH-CAM's by our DFT code. DD-RSH-CAM's share of exact exchange falls from 100% at short range to 27% at long range, which is the inverse of the crystal's electronic permittivity, and is half way between at 0.4 Å.", "As the Fermi level rises through the gap, the defect's charge goes from +1 to −1. (+1/−1) lies 4.90 eV above the valence-band top and 2.66 eV below the conduction-band bottom. It takes more than one electron at once (negative U), and there the charge 0 lies 0.39 eV higher.", "Counting from the valence-band top, the study from r²SCAN's energies, in HSE06's gap of 6.4 eV, has (+1/−1) at 3.95 eV. That puts (+1/−1) 2.41 eV below HSE06's conduction-band bottom.", "At a charge of +1, it has 1 N at 1.06 Å. At a charge of −1, it has 1 P at 1.50 Å."]}, "run_times": {"this_property": ["Our DFT code, r²SCAN DFPT permittivity and Born charges with their ground state (23 atoms, 32 k-points, further k-points of its own for the field's response): 8 s on 16 vCPUs (AMD EPYC).", "Our DFT code, RPA@r²SCAN dielectric matrix at one q-point with its ground state (23 atoms, 2 k-points, 1,186 empty bands, 150 eV screening cutoff): 33 s on 16 vCPUs (AMD EPYC).", "Our DFT code, DD-RSH-CAM single point (23 atoms, 3×3×3 k-mesh): 33 s on 16 vCPUs (AMD EPYC).", "Our DFT code, DD-RSH-CAM's screened stand-in single point with band energies (23 atoms, 3×3×3 k-mesh, bands at 2 k-points): 46 s on 16 vCPUs (AMD EPYC).", "Our DFT code, r²SCAN single point (23 atoms, 32 k-points): 11 s on 4 vCPUs (AMD EPYC).", "Our DFT code, HSE06 single point with band energies (23 atoms, 3×3×3 k-mesh, bands at 2 k-points): 33 s on 16 vCPUs (AMD EPYC).", "Our DFT code, r²SCAN single point with band energies (23 atoms, 4×4×4 k-mesh, bands at 4 k-points): 13 s on 4 vCPUs (AMD EPYC).", "Our DFT code, r²SCAN DFPT Γ-point phonons, permittivity and Born charges with their ground state (23 atoms, 32 k-points, further k-points of its own for the field's response): 92 s on 16 vCPUs (Intel Xeon).", "pydefect, finite-size charge corrections, 13 runs: 2 to 3 s each on 4 vCPUs, summing to 29 s.", "Its runs, timed or not, include those on the perfect crystal, and the semilocal search for the defect's structures."]}}